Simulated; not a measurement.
{"formula": "PbCeN", "space_group": "P4/nmm", "property": "relaxed structure and formation energy", "method": {"name": "r²SCAN", "program": "our DFT code", "known_error": "On compounds other than oxides and halides in our tests, it missed measured formation enthalpies by 0.06 eV per atom and volumes by 1.6% on average. Its competing phases and elements may have used any of our builds. Put on one zero, their energies agreed within 0.13 meV per atom in nine of ten, but about one magnetic run in fifty ended in another state."}, "notes": ["A learned potential took the relaxation's first steps, and DFT finished it. No distortion of lower symmetry was looked for, except any that an order of spins or orbitals brings, so the crystal may be unstable against one.", "The values with spin–orbit coupling rest on a further run, with no atom moved. All the others leave it out. In our tests on six compounds, our DFT code and VASP differed by 0.01 eV per atom on average in the coupling's effect on the formation energy.", "The hull is built from a list of measured and predicted phases of these elements, in the same method. Most of those were relaxed by a learned potential and then loosely by DFT, which in a few left the potential's cell as it was.", "Without spin–orbit coupling, which lowers free atoms of Tl, Pb, Bi and Po, the cohesive energy is too high.", "The states at the Fermi level are averaged over about 0.1 eV.", "The formation energy is relative to fcc Pb, fcc Ce and N₂ molecules.", "Our list of phases has no other structure of this formula, so none was compared.", "r²SCAN leaves the 4f electron of trivalent Ce at the Fermi level, which can make an insulator a metal. A partly filled 4f shell has several states in r²SCAN, and a calculation can end in one that is up to 0.1 eV per atom above the lowest."], "values": {"formation_energy_eV_per_atom": -1.168, "energy_above_hull_meV_per_atom": 0, "cohesive_energy_eV_per_atom": 5.03, "band_gap_eV": 0.0, "states_at_fermi_level_per_eV_per_atom": 0.32, "unenhanced_sommerfeld_coefficient_mJ_per_K2_per_mol_of_atoms": 0.76, "density_g_per_cm3": 8.84, "volume_Å3_per_atom": 22.63, "magnetic_order": "none", "formation_energy_with_spin_orbit_eV_per_atom": -1.194, "band_gap_with_spin_orbit_eV": 0.0, "states_at_fermi_level_with_spin_orbit_per_eV_per_atom": 0.46, "dimensions_of_bonding": 3, "is_polar": false, "nearest_neighbours_Å": {"Ce–N": 2.29, "Pb–Pb": 3.2}, "neighbours": {"Pb": "4 Pb at 3.20 Å and 5 Ce (4 at 3.71 and 1 at 3.73 Å) [1 more Ce at 4.43 Å]", "Ce": "4 N at 2.29 Å, 4 Ce at 3.56 Å and 5 Pb (4 at 3.71 and 1 at 3.73 Å) [1 more Pb at 4.43 Å]", "N": "4 Ce at 2.29 Å [NCe₄ tetrahedron, angles 102 to 126°]"}, "lowest_mixture_of_other_formulas": [{"formula": "CeN", "space_group": "Fm-3m", "share_of_atoms": 0.667, "formation_energy_eV_per_atom": -1.7, "structure_is_from": "the Materials Project"}, {"formula": "Pb", "share_of_atoms": 0.333}], "energy_above_that_mixture_meV_per_atom": -35}, "structure": {"origin_choice": 2, "cell": {"a": 4.08, "c": 8.158}, "sites": [["Pb", "2c", 0.25, 0.25, 0.4146], ["Ce", "2c", 0.25, 0.25, 0.8721], ["N", "2a", 0.75, 0.25, 0]], "relaxed_in": "r²SCAN", "before_relaxation": {"source": "a calculated one from the Alexandria database", "space_group": "P4/nmm", "origin_choice": 2, "cell": {"a": 4.107, "c": 8.149}, "sites": [["Pb", "2c", 0.25, 0.25, 0.4125], ["Ce", "2c", 0.25, 0.25, 0.8727], ["N", "2a", 0.75, 0.25, 0]]}}, "notes_on_the_results": {"notes": ["Through its 4 N, Ce shares edges with 4 Ce, and corners with 4 Ce (Ce–N–Ce 126°). That count leaves out Pb.", "The relaxed crystal is itself among the listed phases, one from Alexandria.", "No lower state came from starting with parallel or opposed spins."]}, "run_times": {"relaxation_and_ground_state": ["The learned potential PET-MAD, first guess at the structure, which DFT may not use (6 atoms): 13 s on 4 vCPUs (Intel Xeon).", "Our DFT code, r²SCAN single point, 12 runs: from 6 s (6 atoms, 288 k-points, light settings) to 57 s (12 atoms, 108 k-points, spin-polarised, light settings) on 4 vCPUs, summing to 3.7 min.", "Our DFT code, r²SCAN relaxation (6 atoms, 294 k-points, 5 steps): 24 s on 4 vCPUs (Intel Xeon Platinum 8124M).", "Our DFT code, r²SCAN single point with band energies (6 atoms, 384 k-points, bands at 160 k-points): 16 s on 4 vCPUs (Intel Xeon).", "Our DFT code, r²SCAN single point with density of states (6 atoms, 128 k-points, 1,024-point k-mesh for the density of states): 19 s on 4 vCPUs (Intel Xeon 6975P-C).", "Our DFT code, r²SCAN+SOC single point with density of states (6 atoms, 128 k-points, 1,024-point k-mesh for the density of states): 47 s on 4 vCPUs (Intel Xeon Platinum 8488C).", "Together these used 23 vCPU-minutes."]}}